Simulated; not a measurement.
{"material": "Si/Si₀.₄₆₈₇₅Ge₀.₅₃₁₂₅ on Si₀.₉₀₆₂₅Ge₀.₀₉₃₇₅(001)", "family": "junctions of silicon, germanium and tin", "design": {"substrate": "Si0.90625Ge0.09375", "face": "001", "first": "Si", "second": "Si0.46875Ge0.53125"}, "junction": "Si/Si₀.₄₆₈₇₅Ge₀.₅₃₁₂₅ on Si₀.₉₀₆₂₅Ge₀.₀₉₃₇₅(001)", "substrate": "Si0.90625Ge0.09375", "face": "001", "method": "VASP. Each layer is strained to the substrate's lattice and relaxed in r²SCAN+rVV10. Its band edges are HSE06's, plus the shift that spin–orbit coupling gives the valence edge in r²SCAN. A superlattice of the two, relaxed in r²SCAN, lines them up. An alloy's conduction edge is the centre of its lowest unfolded valley. Its valence edge comes from the centre of its cell's three top levels, split again by the standard three-band formula, with its parents' calculated splitting under this strain and the cell's own strength of spin–orbit coupling.", "check_against_measurements": {"summary": "Against 19 measured junctions on (001), the barrier for holes missed by 0.10 eV on average, which passed narrowly. Most were measured by only one laboratory each, 17 have pure silicon as one side, and only three differ in tin, by up to 10%. The four barriers for electrons all join silicon to alloys with at most 35% germanium, so those in germanium-rich or tin alloys are unchecked, as are junctions of germanium with its tin alloys, the (110) face and the gaps.", "properties": {"barrier for holes": {"bar": "met", "least_change_taken_as_resolved": "0.2 eV"}, "barrier for electrons": {"bar": "missed, with only four measured junctions against the six needed, though those were 0.05 eV off on average", "least_change_taken_as_resolved": "0.2 eV"}}}, "limits": "The atoms are at rest and the interfaces abrupt. Each layer is taken as coherent and uniform, whether or not it could be grown so. This method's gaps are mostly too small, by up to about 0.3 eV in cubic III–V compounds, 0.5 in cubic II–VI ones and 0.9 in ZnO, so it can close a narrow gap that is really open. Against the centre of the top levels in cells of 256 atoms, in r²SCAN without spin–orbit coupling, an alloy's valence edge was mostly within 0.04 eV, but up to 0.12 too low in alloys of very unlike anions, whose highest, partly localised level lay up to 0.18 above it. The small cell also mixes the valleys, so the conduction edge can lie 0.3 eV above the cell's lowest level, and is then uncertain by about 0.1.", "definition": "A barrier is the step in energy that a carrier meets in passing from the first layer into the second, as the mean of the superlattice's two interfaces. For electrons it is the second layer's conduction edge less the first's, and for holes the first layer's valence edge less the second's.", "barriers_eV": {"HSE06": {"electrons": 0.244, "holes": -0.453}, "HSE06 with spin–orbit coupling": {"electrons": 0.244, "holes": -0.508}}, "alignment_as_calculated": "of type II, with electrons in the first layer and holes in the second, whose edges lie 0.56 eV apart", "first_layer": {"material": "Si", "cell": "four atoms", "unstrained_a_by_Vegards_law_A": 5.432, "mean_strain_in_plane_percent": 0.37, "strain_along_growth_axis_percent": -0.28, "mean_tensile_stress_in_plane_GPa": 0.7, "mean_bond_lengths_A": {"Si–Si": 2.356}, "band_gap_eV": {"HSE06": 1.074, "HSE06 with spin–orbit coupling": 1.067}, "HSE06_valleys_above_conduction_edge_eV": {"Δ": [0.06, 0.06, -0.0], "X": [0.21, 0.21, 0.15], "L": [1.11, 1.11, 1.11, 1.11], "Γ": [2.19]}, "r2SCAN_splitting_of_top_two_valence_bands_eV": 0.04, "structure_before_relaxing": {"cell_A": [[3.855, 0.0, 0.0], [0.0, 3.855, 0.0], [0.0, 0.0, 5.413]], "symbols": ["Si", "Si", "Si", "Si"], "positions_A": [[0.0, 0.0, 0.677], [1.928, 0.0, 2.03], [1.928, 1.928, 3.383], [0.0, 1.928, 4.737]]}, "structure_after_relaxing": {"cell_A": [[3.855, 0.0, 0.0], [0.0, 3.855, 0.0], [0.0, 0.0, 5.417]], "symbols": ["Si", "Si", "Si", "Si"], "positions_A": [[-0.0, -0.0, 0.677], [1.928, -0.0, 2.031], [1.928, 1.928, 3.385], [0.0, 1.928, 4.74]]}}, "second_layer": {"material": "Si0.46875Ge0.53125", "cell": "one special quasirandom structure of 32 atoms", "unstrained_a_by_Vegards_law_A": 5.548, "mean_strain_in_plane_percent": -1.73, "strain_along_growth_axis_percent": 1.03, "mean_tensile_stress_in_plane_GPa": -2.7, "mean_bond_lengths_A": {"Ge–Ge": 2.422, "Si–Ge": 2.379, "Si–Si": 2.344}, "band_gap_eV": {"HSE06": 0.865, "HSE06 with spin–orbit coupling": 0.803}, "HSE06_valleys_above_conduction_edge_eV": {"Δ": [0.0, 0.0, 0.23], "X": [0.14, 0.14, 0.33], "L": [0.53, 0.55, 0.55, 0.56], "Γ": [1.7]}, "splitting_of_top_two_valence_bands_from_its_parents_under_this_strain_eV": 0.09, "small_cells_own_highest_level_above_the_valence_edge_eV": 0.002, "structure_before_relaxing": {"cell_A": [[7.71, 0.0, 0.0], [0.0, 7.71, 0.0], [0.0, 0.0, 11.28]], "symbols": ["Ge", "Ge", "Ge", "Ge", "Si", "Si", "Si", "Ge", "Ge", "Si", "Ge", "Ge", "Si", "Ge", "Ge", "Ge", "Ge", "Si", "Si", "Si", "Si", "Ge", "Si", "Si", "Ge", "Ge", "Ge", "Si", "Si", "Si", "Ge", "Si"], "positions_A": [[0.0, 0.0, 0.705], [1.928, 0.0, 2.115], [1.928, 1.928, 3.525], [0.0, 1.928, 4.935], [0.0, 0.0, 6.345], [1.928, 0.0, 7.755], [1.928, 1.928, 9.165], [0.0, 1.928, 10.575], [0.0, 3.855, 0.705], [1.928, 3.855, 2.115], [1.928, 5.783, 3.525], [0.0, 5.783, 4.935], [0.0, 3.855, 6.345], [1.928, 3.855, 7.755], [1.928, 5.783, 9.165], [0.0, 5.783, 10.575], [3.855, 0.0, 0.705], [5.783, 0.0, 2.115], [5.783, 1.928, 3.525], [3.855, 1.928, 4.935], [3.855, 0.0, 6.345], [5.783, 0.0, 7.755], [5.783, 1.928, 9.165], [3.855, 1.928, 10.575], [3.855, 3.855, 0.705], [5.783, 3.855, 2.115], [5.783, 5.783, 3.525], [3.855, 5.783, 4.935], [3.855, 3.855, 6.345], [5.783, 3.855, 7.755], [5.783, 5.783, 9.165], [3.855, 5.783, 10.575]]}, "structure_after_relaxing": {"cell_A": [[7.71, 0.0, 0.0], [0.0, 7.71, 0.0], [0.0, 0.0, 11.211]], "symbols": ["Ge", "Ge", "Ge", "Ge", "Si", "Si", "Si", "Ge", "Ge", "Si", "Ge", "Ge", "Si", "Ge", "Ge", "Ge", "Ge", "Si", "Si", "Si", "Si", "Ge", "Si", "Si", "Ge", "Ge", "Ge", "Si", "Si", "Si", "Ge", "Si"], "positions_A": [[-0.036, 0.014, 0.724], [1.943, 0.003, 2.106], [1.958, 1.957, 3.524], [-0.027, 1.927, 4.924], [0.025, 0.012, 6.338], [1.944, 0.03, 7.681], [1.957, 1.9, 9.087], [-0.0, 1.928, 10.455], [0.026, 3.842, 0.725], [1.945, 3.85, 2.107], [1.958, 5.751, 3.526], [-0.0, 5.782, 4.961], [-0.031, 3.842, 6.338], [1.942, 3.825, 7.681], [1.959, 5.813, 9.087], [-0.004, 5.783, 10.507], [3.89, 0.012, 0.665], [5.764, 0.029, 2.129], [5.752, 1.899, 3.525], [3.879, 1.927, 4.924], [3.832, 0.01, 6.285], [5.769, 0.026, 7.687], [5.754, 1.955, 9.087], [3.855, 1.928, 10.457], [3.829, 3.845, 0.665], [5.765, 3.826, 2.13], [5.753, 5.814, 3.526], [3.856, 5.782, 4.956], [3.887, 3.844, 6.285], [5.768, 3.829, 7.687], [5.752, 5.752, 9.087], [3.859, 5.783, 10.505]]}}, "superlattice_before_relaxing": {"cell_A": [[7.71, 0.0, 0.0], [0.0, 7.71, 0.0], [0.0, 0.0, 33.066]], "symbols": ["Si", "Si", "Si", "Si", "Si", "Si", "Si", "Si", "Si", "Si", "Si", "Si", "Si", "Si", "Si", "Si", "Si", "Si", "Si", "Si", "Si", "Si", "Si", "Si", "Si", "Si", "Si", "Si", "Si", "Si", "Si", "Si", "Si", "Si", "Si", "Si", "Si", "Si", "Si", "Si", "Si", "Si", "Si", "Si", "Si", "Si", "Si", "Si", "Ge", "Ge", "Ge", "Ge", "Si", "Si", "Si", "Ge", "Ge", "Si", "Ge", "Ge", "Si", "Ge", "Ge", "Ge", "Ge", "Si", "Si", "Si", "Si", "Ge", "Si", "Si", "Ge", "Ge", "Ge", "Si", "Si", "Si", "Ge", "Si", "Ge", "Ge", "Ge", "Ge", "Ge", "Si", "Ge", "Ge", "Ge", "Si", "Si", "Si", "Ge", "Ge", "Ge", "Si"], "positions_A": [[0.0, 0.0, 0.677], [1.928, 0.0, 2.031], [1.928, 1.928, 3.385], [0.0, 1.928, 4.74], [0.0, 0.0, 6.094], [1.928, 0.0, 7.448], [1.928, 1.928, 8.802], [0.0, 1.928, 10.156], [0.0, 0.0, 11.511], [1.928, 0.0, 12.865], [1.928, 1.928, 14.219], [0.0, 1.928, 15.573], [0.0, 3.855, 0.677], [1.928, 3.855, 2.031], [1.928, 5.783, 3.385], [0.0, 5.783, 4.74], [0.0, 3.855, 6.094], [1.928, 3.855, 7.448], [1.928, 5.783, 8.802], [0.0, 5.783, 10.156], [0.0, 3.855, 11.511], [1.928, 3.855, 12.865], [1.928, 5.783, 14.219], [0.0, 5.783, 15.573], [3.855, 0.0, 0.677], [5.783, 0.0, 2.031], [5.783, 1.928, 3.385], [3.855, 1.928, 4.74], [3.855, 0.0, 6.094], [5.783, 0.0, 7.448], [5.783, 1.928, 8.802], [3.855, 1.928, 10.156], [3.855, 0.0, 11.511], [5.783, 0.0, 12.865], [5.783, 1.928, 14.219], [3.855, 1.928, 15.573], [3.855, 3.855, 0.677], [5.783, 3.855, 2.031], [5.783, 5.783, 3.385], [3.855, 5.783, 4.74], [3.855, 3.855, 6.094], [5.783, 3.855, 7.448], [5.783, 5.783, 8.802], [3.855, 5.783, 10.156], [3.855, 3.855, 11.511], [5.783, 3.855, 12.865], [5.783, 5.783, 14.219], [3.855, 5.783, 15.573], [7.674, 0.014, 16.975], [1.943, 0.003, 18.357], [1.958, 1.957, 19.775], [7.684, 1.927, 21.174], [0.025, 0.012, 22.588], [1.944, 0.03, 23.932], [1.957, 1.9, 25.337], [7.71, 1.928, 26.705], [0.026, 3.842, 16.975], [1.945, 3.85, 18.357], [1.958, 5.751, 19.776], [7.71, 5.782, 21.211], [7.679, 3.842, 22.588], [1.942, 3.825, 23.931], [1.959, 5.813, 25.337], [7.706, 5.783, 26.757], [3.89, 0.012, 16.916], [5.764, 0.029, 18.379], [5.752, 1.899, 19.775], [3.879, 1.927, 21.175], [3.832, 0.01, 22.536], [5.769, 0.026, 23.937], [5.754, 1.955, 25.337], [3.855, 1.928, 26.708], [3.829, 3.845, 16.916], [5.765, 3.826, 18.38], [5.753, 5.814, 19.777], [3.856, 5.782, 21.207], [3.887, 3.844, 22.535], [5.768, 3.829, 23.937], [5.752, 5.752, 25.337], [3.859, 5.783, 26.755], [7.674, 0.014, 28.185], [1.943, 0.003, 29.567], [1.958, 1.957, 30.985], [7.684, 1.927, 32.385], [0.026, 3.842, 28.186], [1.945, 3.85, 29.568], [1.958, 5.751, 30.987], [7.71, 5.782, 32.422], [3.89, 0.012, 28.126], [5.764, 0.029, 29.59], [5.752, 1.899, 30.986], [3.879, 1.927, 32.385], [3.829, 3.845, 28.126], [5.765, 3.826, 29.591], [5.753, 5.814, 30.987], [3.856, 5.782, 32.417]]}, "superlattice_after_relaxing": {"cell_A": [[7.71, 0.0, 0.0], [0.0, 7.71, 0.0], [0.0, 0.0, 33.066]], "symbols": ["Si", "Si", "Si", "Si", "Si", "Si", "Si", "Si", "Si", "Si", "Si", "Si", "Si", "Si", "Si", "Si", "Si", "Si", "Si", "Si", "Si", "Si", "Si", "Si", "Si", "Si", "Si", "Si", "Si", "Si", "Si", "Si", "Si", "Si", "Si", "Si", "Si", "Si", "Si", "Si", "Si", "Si", "Si", "Si", "Si", "Si", "Si", "Si", "Ge", "Ge", "Ge", "Ge", "Si", "Si", "Si", "Ge", "Ge", "Si", "Ge", "Ge", "Si", "Ge", "Ge", "Ge", "Ge", "Si", "Si", "Si", "Si", "Ge", "Si", "Si", "Ge", "Ge", "Ge", "Si", "Si", "Si", "Ge", "Si", "Ge", "Ge", "Ge", "Ge", "Ge", "Si", "Ge", "Ge", "Ge", "Si", "Si", "Si", "Ge", "Ge", "Ge", "Si"], "positions_A": [[0.002, 0.004, 0.718], [1.936, 0.005, 2.051], [1.931, 1.929, 3.402], [0.0, 1.927, 4.749], [0.001, -0.001, 6.099], [1.927, 0.0, 7.452], [1.928, 1.927, 8.802], [0.0, 1.928, 10.152], [-0.001, -0.0, 11.502], [1.925, -0.002, 12.851], [1.923, 1.922, 14.202], [-0.001, 1.928, 15.554], [-0.01, 3.85, 0.718], [1.936, 3.849, 2.041], [1.931, 5.781, 3.393], [0.002, 5.783, 4.746], [0.0, 3.856, 6.099], [1.927, 3.855, 7.452], [1.928, 5.783, 8.802], [0.0, 5.783, 10.152], [0.002, 3.856, 11.502], [1.925, 3.858, 12.86], [1.922, 5.789, 14.212], [-0.007, 5.783, 15.56], [3.854, 0.002, 0.684], [5.776, -0.001, 2.05], [5.78, 1.925, 3.403], [3.855, 1.927, 4.754], [3.854, -0.001, 6.102], [5.783, -0.0, 7.451], [5.783, 1.928, 8.802], [3.854, 1.928, 10.153], [3.856, -0.0, 11.504], [5.784, 0.0, 12.856], [5.787, 1.934, 14.2], [3.856, 1.928, 15.538], [3.866, 3.852, 0.683], [5.776, 3.855, 2.06], [5.78, 5.784, 3.403], [3.853, 5.783, 4.751], [3.855, 3.856, 6.102], [5.783, 3.856, 7.451], [5.783, 5.782, 8.802], [3.855, 5.783, 10.153], [3.852, 3.856, 11.504], [5.784, 3.856, 12.846], [5.787, 5.777, 14.201], [3.861, 5.783, 15.544], [7.678, 0.004, 16.959], [1.934, -0.003, 18.368], [1.954, 1.959, 19.776], [7.684, 1.926, 21.18], [0.025, 0.013, 22.592], [1.944, 0.031, 23.931], [1.957, 1.9, 25.333], [7.71, 1.928, 26.701], [0.019, 3.853, 16.959], [1.935, 3.857, 18.361], [1.954, 5.75, 19.788], [7.711, 5.782, 21.222], [7.679, 3.841, 22.592], [1.943, 3.825, 23.93], [1.958, 5.814, 25.334], [7.706, 5.783, 26.755], [3.885, 0.003, 16.938], [5.774, 0.023, 18.384], [5.757, 1.898, 19.778], [3.879, 1.926, 21.173], [3.832, 0.011, 22.536], [5.768, 0.026, 23.936], [5.754, 1.955, 25.333], [3.856, 1.928, 26.701], [3.835, 3.854, 16.939], [5.774, 3.833, 18.394], [5.756, 5.815, 19.789], [3.856, 5.782, 21.211], [3.887, 3.842, 22.535], [5.767, 3.827, 23.935], [5.752, 5.751, 25.334], [3.859, 5.783, 26.75], [7.672, 0.016, 28.182], [1.945, 0.006, 29.556], [1.963, 1.951, 30.983], [7.684, 1.927, 32.379], [0.027, 3.841, 28.182], [1.947, 3.847, 29.565], [1.963, 5.757, 30.972], [7.71, 5.782, 32.396], [3.891, 0.013, 28.119], [5.761, 0.032, 29.587], [5.748, 1.905, 30.984], [3.88, 1.926, 32.392], [3.827, 3.843, 28.119], [5.763, 3.823, 29.58], [5.748, 5.808, 30.972], [3.856, 5.782, 32.407]]}, "run_times": ["r²SCAN+rVV10 relaxation of a strained layer in VASP, 2 runs (4 to 32 atoms): 62 to 1,748 s each on 16 vCPUs (AMD EPYC, Intel Xeon).", "r²SCAN and HSE06 levels of a strained layer in VASP, 2 runs (4 to 32 atoms): 26 to 2,250 s each on 16 vCPUs (AMD EPYC, Intel Xeon).", "r²SCAN levels of a strained layer, without and with spin–orbit coupling, in VASP, 2 runs (4 to 32 atoms): 30 to 713 s each on 16 vCPUs (AMD EPYC).", "r²SCAN relaxation of the superlattice in VASP (96 atoms): 364 s on 60 vCPUs (AMD EPYC)."]}